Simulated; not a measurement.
{"formula": "TaNbVRh", "space_group": "P4mm", "property": "plasma frequency and Fermi velocity", "method": {"name": "r²SCAN", "program": "The DFT code and BoltzTraP2 26.3.1", "known_error": "In our tests on 28 metals, its plasma frequencies missed the measured ones by 13% in the median and were mostly too high, most of all in the magnets Fe and FeSn, at 1.7 and 2.6 times the measured."}, "notes": ["BoltzTraP2 interpolated the bands from 1903 irreducible k-points. The sums over the Fermi surface are at 300 K, without spin–orbit coupling. The plasma frequency is Drude's, unscreened. All electrons are taken to have one mean free path λ, which isn't calculated. Correlations that make electrons heavier are left out.", "These are the figures of the magnetic order that is given, and can change much with that order."], "caution": "The crystal's structure or ground state is in some doubt; see the notes after the results.", "values": {"plasma_frequency_eV": 4.39, "rms_fermi_velocity_1e5_m_per_s": 4.12, "resistivity_times_mean_free_path_1e-16_ohm_m2": 11.3, "lowest_plasma_frequency_eV": 3.56, "highest_plasma_frequency_eV": 4.75, "resistivity_times_mean_free_path_along_best_axis_1e-16_ohm_m2": 9.7, "resistivity_times_mean_free_path_along_worst_axis_1e-16_ohm_m2": 16.8, "spin_polarisation_of_current_percent": -14}, "structure": {"cell": {"a": 3.153, "c": 6.317}, "sites": [["Ta", "1a", 0, 0, 0], ["Nb", "1a", 0, 0, 0.4834], ["V", "1b", 0.5, 0.5, 0.2431], ["Rh", "1b", 0.5, 0.5, 0.7466]], "relaxed_in": "r²SCAN", "starting_structure": "a calculated one from the Alexandria database"}, "ground_state": {"method": "r²SCAN", "program": "dft", "energy_above_hull_meV_per_atom": 53, "magnetic_order": "ferromagnetic", "kind_of_order_is_decided_in_this_method": false}, "notes_on_the_results": {"notes": ["The plasma frequency is 4.75 eV in the ab plane and 3.56 along c, with a root mean square of 4.39.", "The resistivity times λ is 9.70 × 10⁻¹⁶ Ω m² in the ab plane and 16.8 along c, with a harmonic mean of 11.3.", "The mean plasma frequency is 2.88 eV for the majority spin and 3.32 eV for the minority spin, which add in squares. In these sums the two spins have 0.35 and 0.34 states per eV and atom, with root-mean-square velocities of 3.80 and 4.43 × 10⁵ m/s. With one relaxation time, the current's spin polarisation is 14%, in favour of the minority spin.", "The remaining notes are on the crystal's structure and ground state.", "The magnetic order is undecided, since the lowest states are too close to rank with confidence. DFT often gives a metal weak moments that the real one lacks, so this one's may not be real."]}, "run_times": {"this_property": ["r²SCAN single point with band energies, 8 runs (4 atoms, 3,388 k-points, spin-polarised): from 15 s (bands at 288 k-points) to 29 s (bands at 320 k-points) on 16 vCPUs (AMD EPYC), summing to 2.8 min.", "BoltzTraP2, band interpolation and Boltzmann transport, 4 runs (4 atoms, 10 bands): from 7 s (126 irreducible k-points) to 31 s (1,903 irreducible k-points) on 4 vCPUs (AMD EPYC), summing to 53 s.", "Together these used 48 vCPU-minutes."]}}